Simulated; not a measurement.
{"formula": "KNaS2", "space_group": "P-62m", "property": "spin–orbit splittings at the band edges", "method": {"name": "r²SCAN with spin–orbit coupling", "program": "dft", "known_error": "In our tests on 11 semiconductors with no atom heavier than tellurium, r²SCAN's split-off energies were typically 5% under the measured ones (in Carrier and Wei, arXiv:cond-mat/0403409), while its gaps are usually too narrow, and its spin splittings have had only one test against measurement (Sakano et al., arXiv:1205.3005)."}, "notes": ["The bands, and so the gap, were made self-consistent with spin–orbit coupling, with no atom moved.", "The remaining notes are on the crystal's structure and ground state.", "The gap in r²SCAN+rVV10 is typically 20 to 30% too narrow, by our tests."], "values": {"r²SCAN_gap_without_the_coupling_eV": 1.48, "r²SCAN_gap_with_the_coupling_eV": 1.45, "valence_top_at": "Γ", "conduction_bottom_at": "A", "valence_spin_splitting_meV": 0, "valence_spin_splitting_coefficient_α_eV_Å": "under 0.05", "conduction_spin_splitting_meV": 0, "conduction_spin_splitting_coefficient_α_eV_Å": "under 0.05"}, "structure": {"cell": {"a": 7.945, "c": 5.728}, "sites": [["K", "3f", 0.3632, 0, 0], ["Na", "3g", 0.6886, 0, 0.5], ["S", "2e", 0, 0, 0.188], ["S", "4h", "1/3", "2/3", 0.3149]], "relaxed_in": "r²SCAN+rVV10", "starting_structure": "a calculated one from the Open Quantum Materials Database"}, "ground_state": {"method": "r²SCAN+rVV10", "program": "dft", "energy_above_hull_meV_per_atom": 46, "magnetic_order": "none"}, "notes_on_the_results": {"notes": ["Without the coupling, neither edge is a threefold level that lies clear of the other bands, so no split-off energy is given.", "Spins at the valence edge: the band's two branches lie within 1 meV of each other. Near Γ they have no splitting that is linear in k, or one with a coefficient under 0.05 eV Å.", "Spins at the conduction edge: the band's two branches lie within 1 meV of each other. Near A they have no splitting that is linear in k, or one with a coefficient under 0.05 eV Å."]}, "run_times": {"this_property": ["r²SCAN single point, 2 runs (12 atoms): 11 s (36 k-points) and 18 s (175 k-points) on 4 vCPUs (Intel Xeon).", "r²SCAN single point with band energies, 3 runs (12 atoms, 36 k-points): from 11 s (bands at 6 k-points) to 30 s (bands at 47 k-points) on 4 vCPUs (Intel Xeon), summing to 59 s.", "r²SCAN+SOC single point with band energies (12 atoms, 36 k-points, with a search for the band edges over many further k-points): 25 s on 16 vCPUs (Intel Xeon).", "Together these used 13 vCPU-minutes."]}}